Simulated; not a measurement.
{"formula": "NdGaO3", "space_group": "Pnma", "property": "the optical frequencies, with the atoms that move in each", "method": {"name": "lattice dynamics at Γ, starting from the crystal as relaxed in BLYP", "program": "our DFT code", "run_in": "BLYP", "as_run": ["Our DFT code calculated the vibrations at Γ by perturbation theory in BLYP, for the relaxed crystal."], "in_general": "The harmonic frequencies at the zone centre of the primitive cell are calculated in the ground state's own method and magnetic order, for a metal or an insulator. They leave out the longitudinal shift, anharmonicity and the rest of the zone, so they can't show that a crystal is stable. Against 15 or more crystals' measurements, r²SCAN's and HSE06's highest frequency was typically 2 or 3% off, more if soft. Our DFT code gives the force constants, or VASP the forces on displaced atoms, from which our own scripts take them. The scripts impose the crystal's symmetry and the acoustic sum rule, and find the modes.", "caveats": ["Our PAW files hold the 4f electrons of Nd in the core, as those of a trivalent ion, so its 4f moments and levels are left out unless a method treats that shell by name."]}, "notes": ["Our DFT code calculated the vibrations at Γ by perturbation theory in BLYP, for the relaxed crystal."], "structure": {"cell": {"a": 5.707, "b": 7.881, "c": 5.524}, "sites": [["Nd", "4c", 0.0554, 0.25, 0.4864], ["Ga", "4a", 0, 0, 0], ["O", "4c", 0.4748, 0.25, 0.5898], ["O", "8d", 0.2043, 0.5476, 0.7068]], "relaxed_in": "BLYP", "starting_structure": "a measured one from the Crystallography Open Database"}, "values": {"lowest_optical_vibration_at_Γ_in_cm⁻¹": 86, "highest_vibration_at_Γ_without_the_longitudinal_shift_in_cm⁻¹": 595}, "notes_on_the_results": {"notes": ["Optical vibrations at Γ in cm⁻¹, each with the element that has the largest share of its kinetic energy: 86 (85% Nd), 101 (94% Nd), 102 (72% Nd), 105 (69% Nd), 107 (98% Nd), 135 (97% Nd), 139 (90% Nd), 146 (85% Ga), 152 (76% Ga), 153 (99% Nd), 156 (89% Nd), 163 (42% Nd), 163 (36% O), 169 (96% Ga), 169 (59% Ga), 209 (57% Ga), 211 (63% Ga), 212 (96% O), 223 (56% O), 228 (62% Ga), 230 (87% O), 249 (50% Ga), 252 (48% O), 254 (99% O), 262 (81% Ga), 265 (43% Ga), 268 (66% Ga), 269 (99% O), 281 (100% O), 285 (77% Ga), 290 (98% O), 298 (90% O), 307 (76% O), 315 (99% O), 316 (99% O), 322 (95% O), 329 (97% O), 330 (93% O), 339 (98% O), 350 (98% O), 357 (88% O), 402 (90% O), 435 (100% O), 439 (99% O), 448 (100% O), 451 (98% O), 451 (97% O), 462 (99% O), 480 (98% O), 488 (99% O), 494 (100% O), 500 (99% O), 507 (90% O), 520 (99% O), 547 (96% O), 574 (100% O), 595 (100% O). In a polar crystal these are the transverse frequencies.", "Each element's frequency in cm⁻¹, if one of its atoms moved in every primitive cell, all in step, with the other atoms held, as a root mean square over sites and directions: Nd 145, Ga 220 and O 386. The root mean square of all the frequencies at Γ, with the three acoustic ones as zero, is 322 cm⁻¹."]}, "run_times": {"this_calculation": ["Our DFT code, BLYP DFPT Γ-point phonons with their ground state (20 atoms, 36 k-points): 64 s on 16 vCPUs (AMD EPYC)."]}}